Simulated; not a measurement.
{"formula": "La6Mg2Ag", "space_group": "C2/m", "property": "plasma frequency and Fermi velocity", "method": {"name": "r²SCAN", "program": "The DFT code and BoltzTraP2 26.3.1", "known_error": "In our tests on 28 metals, its plasma frequencies missed the measured ones by 13% in the median and were mostly too high, most of all in the magnets Fe and FeSn, at 1.7 and 2.6 times the measured."}, "notes": ["BoltzTraP2 interpolated the bands from 1397 irreducible k-points. The sums over the Fermi surface are at 300 K, without spin–orbit coupling. The plasma frequency is Drude's, unscreened. All electrons are taken to have one mean free path λ, which isn't calculated. Correlations that make electrons heavier are left out.", "These are the figures of the magnetic order that is given, and can change much with that order."], "caution": "The crystal's structure or ground state is in some doubt; see the notes after the results.", "structure": {"cell": {"a": 17.121, "b": 3.735, "c": 11.707, "beta": 128.42}, "sites": [["La", "4i", 0.0475, 0, 0.6894], ["La", "4i", 0.2984, 0, 0.399], ["La", "4i", 0.3239, 0, 0.9649], ["Mg", "4i", 0.4188, 0, 0.7749], ["Ag", "2a", 0, 0, 0]], "relaxed_in": "r²SCAN", "starting_structure": "a calculated one from the Alexandria database"}, "values": {"plasma_frequency_eV": 2.23, "rms_fermi_velocity_1e5_m_per_s": 2.43, "resistivity_times_mean_free_path_1e-16_ohm_m2": 25.9, "lowest_plasma_frequency_eV": 2.02, "highest_plasma_frequency_eV": 2.46, "resistivity_times_mean_free_path_along_best_axis_1e-16_ohm_m2": 22.3, "resistivity_times_mean_free_path_along_worst_axis_1e-16_ohm_m2": 30.9}, "ground_state": {"method": "r²SCAN", "program": "dft", "energy_above_hull_meV_per_atom": 74, "magnetic_order": "antiferromagnetic", "kind_of_order_is_decided_in_this_method": false}, "notes_on_the_results": {"notes": ["The plasma frequency is 2.46 eV along b, 2.19 at 17° from the normal to the bc plane and 2.02 at 17° from c, with a root mean square of 2.23. On their own k-mesh, these sums have 1.05 states per eV and atom at the Fermi level.", "The resistivity times λ is 22.3 × 10⁻¹⁶ Ω m² along b, 26.1 at 15° from the normal to the bc plane and 30.9 at 15° from c, with a harmonic mean of 25.9.", "The remaining notes are on the crystal's structure and ground state.", "The magnetic order is undecided, since the lowest states are too close to rank with confidence. DFT often gives a metal weak moments that the real one lacks, so this one's may not be real."]}, "run_times": {"this_property": ["r²SCAN single point with band energies, 8 runs (9 atoms, 324 k-points, spin-polarised): from 2.1 min (bands at 88 k-points) to 3.4 min (bands at 698 k-points) on 16 vCPUs (AMD EPYC), summing to 22 min.", "BoltzTraP2, band interpolation and Boltzmann transport, 4 runs (9 atoms, 18 bands): from 4 s (88 irreducible k-points) to 12 s (1,397 irreducible k-points) on 4 vCPUs (AMD EPYC), summing to 26 s.", "Together these used 5.9 vCPU-hours."]}}